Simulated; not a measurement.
{"formula": "SiSe2", "space_group": "P2_1/c", "property": "point defect", "of": {"defect": "Br on Se's site", "site": ["Se", "4e", 0.281, 0.0347, 0.6219]}, "method": {"name": "HSE06 supercell at one k-point, with the atoms held where r²SCAN+rVV10 left them after a search in PBEsol, and corrected for its size", "program": "VASP 6.6.1, with our DFT code for the band gap and the permittivities, and pydefect 0.10.1 for the correction"}, "notes": ["Only the nearest neighbours are listed, so longer bonds may be left out.", "The remaining notes are on the crystal's structure and ground state.", "A crystal with this formula and space group has been made, but this one began from another, predicted structure, and needn't have the same arrangement of atoms.", "The gap in r²SCAN+rVV10 is typically 20 to 30% too narrow, by our tests."], "caution": "Some of these results are doubtful; see the notes after them.", "values": {"host_band_gap_eV": 3.09, "stable_charges": [1, -1], "transition_levels": [{"charges": "+1/-1", "above_valence_band_eV": 2.03, "below_conduction_band_eV": 1.06}]}, "structure": {"cell": {"a": 6.877, "b": 16.45, "c": 11.982, "beta": 90.69}, "sites": [["Si", "4e", 0.1616, 0.1543, 0.2789], ["Si", "4e", 0.1658, 0.5034, 0.2927], ["Si", "4e", 0.3355, 0.1507, 0.7227], ["Si", "4e", 0.336, 0.693, 0.2247], ["Se", "4e", 0.0888, 0.6707, 0.0996], ["Se", "4e", 0.1617, 0.0274, 0.2011], ["Se", "4e", 0.161, 0.2467, 0.1384], ["Se", "4e", 0.2236, 0.1119, 0.8938], ["Se", "4e", 0.281, 0.0347, 0.6219], ["Se", "4e", 0.3324, 0.6092, 0.3757], ["Se", "4e", 0.3379, 0.676, 0.7879], ["Se", "4e", 0.4177, 0.171, 0.3986]], "relaxed_in": "r²SCAN+rVV10", "starting_structure": "a guess, made by putting other elements into another crystal's structure, and relaxing or resizing it with learned potentials"}, "ground_state": {"method": "r²SCAN+rVV10", "program": "our DFT code", "energy_above_hull_meV_per_atom": 0, "magnetic_order": "none"}, "notes_on_the_results": {"notes": ["Charges from +1 to −1 were calculated, in a supercell of 96 atoms whose images lie 13.7 Å apart. There, at one mean-value k-point, away from Γ, VASP relaxed 14 defect structures with PBEsol, and then, with r²SCAN+rVV10, the best at each charge that the defect held. A relaxation stops, often at its first step in the second functional, once it is predicted to gain under 4 meV more in the first or 8 meV in the second, and that gain is counted. One that runs out of steps may have up to 50 meV left. The size correction (after Kumagai and Oba) uses a static permittivity of 4.4 to 8.0 by axis. Of three sites it is on the one that is lowest at a charge of +1, by 0.21 and 0.39 eV in PBEsol. Its other charges were started only there, and on another site its levels may differ. Of the eight sites that Se has, only three were calculated.", "VASP then ran HSE06 on three of the defect's structures and on the perfect cell, with the atoms held. Those are the states that were stable in r²SCAN or might become so, and the hybrid hasn't tested any other charge. The valence-band top is the perfect cell's highest level, moved by r²SCAN's step from its k-point to the true top, and the gap of 3.1 eV is HSE06's by our DFT code.", "As the Fermi level rises through the gap, the defect's charge goes from +1 to −1. (+1/−1) lies 2.03 eV above the valence-band top and 1.06 eV below the conduction-band bottom. It takes more than one electron at once (negative U), and there the charge 0 lies 0.32 eV higher.", "Counting from the valence-band top, the study from r²SCAN+rVV10's energies, in the same gap, has (+1/−1) at 1.86 eV.", "At a charge of +1, it has 1 Si at 2.27 Å, where Se had 2 Si at 2.29 Å (of which 1 Si is now 3.01 Å away), and one Si atom has moved 0.8 Å away from the defect's site. At a charge of −1, it has 1 Si at 2.23 Å, where Se had 2 Si at 2.29 Å (of which 1 Si is now 4.12 Å away), and one Si atom has moved 1.7 Å away from the defect's site.", "HSE06 often makes so wide a gap too narrow, by a few tenths of an eV or, in the widest, by over 2 eV, so levels may lie further from one edge or both than is given, and one just inside the true gap may be missed."], "on_the_method": {"known_error": "Twenty donors' levels were 0.13 eV from measured ones on average, but the eight deeper than 0.1 eV were 0.3 off and the worst 1.2."}}, "run_times": {"this_property": ["Our DFT code, r²SCAN single point, 2 runs (48 atoms): 16 s (8 k-points) and 29 s (36 k-points) on 16 vCPUs (AMD EPYC).", "Our DFT code, r²SCAN single point with band energies, 3 runs (48 atoms): from 18 s (20 k-points, bands at 4 k-points) to 36 s (8 k-points, bands at 28 k-points) on 16 vCPUs (AMD EPYC), summing to 75 s.", "Our DFT code, HSE06 single point with band energies (48 atoms, 4 k-points, bands at 1 k-point): 6.7 min on 32 vCPUs (Intel Xeon).", "Our DFT code, r²SCAN DFPT Γ-point phonons, permittivity and Born charges with their ground state (48 atoms, 12 k-points, 24-point k-mesh for the density and further k-points of its own for the field's response): 7.5 min on 16 vCPUs (AMD EPYC).", "pydefect, finite-size charge corrections, 15 runs: 2 to 5 s each on 4 vCPUs, summing to 41 s.", "Its runs, timed or not, include those on the perfect crystal, and the semilocal search for the defect's structures."]}}